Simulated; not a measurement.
{"formula": "GdFeO3", "space_group": "Pnma", "property": "the elastic constants, and the bulk, shear and Young's moduli", "method": {"name": "small strains, starting from the crystal as relaxed in optB86b-vdW", "program": "VASP 6.6.1", "run_in": "optB86b-vdW", "as_run": ["VASP strained the relaxed crystal, in optB86b-vdW."], "in_general": "The cell is strained slightly along each independent direction, its atoms are relaxed, and the elastic constants are read from the stresses, in the ground state's own method and magnetic order. The moduli are Hill's means for a dense polycrystal at 0 K. They say how a perfect crystal gives at first, and nothing of when it yields or breaks. Our DFT code, VASP or ABINIT gives the forces and stresses, and our own scripts fit the constants to them. Outside our DFT code they also relax the atoms, and they correct VASP's stress for its cutoff."}, "notes": ["VASP strained the relaxed crystal, in optB86b-vdW."], "values": {"bulk_modulus_in_GPa": 176, "shear_modulus_in_GPa": 72, "Young's_modulus_in_GPa": 191}, "structure": {"cell": {"a": 5.646, "b": 7.627, "c": 5.312}, "sites": [["Gd", "4c", 0.0686, 0.25, 0.4818], ["Fe", "4a", 0, 0, 0], ["O", "4c", 0.4662, 0.25, 0.604], ["O", "8d", 0.1967, 0.5535, 0.6945]], "relaxed_in": "optB86b-vdW", "starting_structure": "a measured one from the Crystallography Open Database"}, "notes_on_the_results": {"notes": ["Elastic constants in GPa (atoms relaxed under strains of about 1%, x along a and y in the plane of a and b): C₁₁ = 264, C₁₂ = 143, C₁₃ = 135, C₂₂ = 251, C₂₃ = 124, C₃₃ = 262, C₄₄ = 80.4, C₅₅ = 60.7, C₆₆ = 105.", "A polycrystal, by Hill's mean: bulk modulus 176 GPa, shear modulus 72.4 GPa, Young's modulus 191 GPa, Poisson's ratio 0.32."]}, "run_times": {"this_calculation": ["The learned potential PET-OMat, finite-difference Hessian to precondition DFT's relaxation, 7 runs (20 atoms): 12 to 15 s each on 4 vCPUs (AMD EPYC), summing to 97 s.", "VASP, optB86b-vdW relaxation in a fixed cell for the elastic constants, 7 runs (20 atoms, 240 k-points, spin-polarised): from 21 min (3 steps) to 63 min (4 steps) on 32 vCPUs, summing to 4.9 h.", "Together these used 156 vCPU-hours."]}}